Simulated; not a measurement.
{"formula": "NpOCl", "space_group": "R-3m", "property": "orbital make-up of the electronic states", "method": {"name": "r²SCAN+rVV10, with Löwdin's projections of the states", "program": "our DFT code", "known_error": "In our tests on 61 crystals, our DFT code and VASP agreed within 0.05 eV on a centre and 1 point on a share nine times in ten, but another choice of orbitals often changes a share by 10 to 60% of itself, and typically moves a centre by 0.1 eV, or by 0.3 for an early metal's d and 0.7 for a metal's p."}, "notes": ["Our DFT code projects the states on free atoms' orbitals, made orthogonal by Löwdin's method, and our own script averages over energy, so counts and shares are approximate.", "A shell's centre is the mean energy of the middle 80% of its filled states, over all its element's atoms, and its marks are the means around their 10% and 90% points. Its count includes its share of the bonds, so a formally empty shell has one too.", "What a shell has below the lowest energy that is counted, as in the 2s bands of N, O and F, is left out, so its count can be short.", "Energies are from the valence-band top, and states are counted down to −12 eV. A shell may have gaps between its marks, so its centre is a mean and needn't be a level. Weight in a distant band can pull a mark far out, and the centre too.", "In reality the 5f states of Np are much changed by spin–orbit coupling and by correlation, which are left out, so their figures are only a rough guide.", "The shares of the highest filled and the lowest empty state are means over any states that are degenerate with them. Those within 0.3 eV can differ, since a flatter band nearby can outweigh that state.", "The rest of the states lies in shells that aren't named, such as most elements' outer s, or in no orbital, as between the atoms. Most metals' empty p shells aren't projected on, so their neighbours' counts and shares take in part of that weight.", "The d shell of Np is wide enough to take in part of the neighbours' states, so its weight in the filled states can be too high.", "The remaining notes are on the crystal's structure and ground state.", "A partly filled 5f shell has several states in r²SCAN, and a calculation can end in one that is up to 0.1 eV per atom above the lowest, with another gap and another ranking of the magnetic orders.", "The ground state's moments on neptunium are the spins alone, without the orbital moments that spin–orbit coupling brings. The real moments on neptunium, and their order, may be quite different, or they may vanish.", "r²SCAN puts the filled 5f levels of neptunium too high and the empty ones too low, so the real gap may be much wider than r²SCAN's, as it was by 1.5 to 2 eV in our tests of three dioxides.", "With spin–orbit coupling a gap in r²SCAN+rVV10 is usually too narrow, so it needn't be nearer the real one than the gap without.", "r²SCAN+rVV10 can choose the wrong magnetic order, or give one to a crystal that really has none."], "caution": "The crystal's structure or ground state is in some doubt; see the notes after the results.", "structure": {"cell": {"a": 3.939, "c": 28.328}, "sites": [["Np", "6c", 0, 0, 0.2196], ["O", "6c", 0, 0, 0.1359], ["Cl", "6c", 0, 0, 0.3842]], "relaxed_in": "r²SCAN+rVV10", "starting_structure": "a calculated one from the Open Quantum Materials Database"}, "values": {"filled_shells": {"Np 6d": {"electrons_per_atom": 1.3, "centre_eV": -5.23, "lower_mark_eV": -6.1, "upper_mark_eV": -2.9}, "Np 5f": {"electrons_per_atom": 4.2, "centre_eV": -0.35, "lower_mark_eV": -2.6, "upper_mark_eV": -0.1}, "O 2p": {"electrons_per_atom": 4.7, "centre_eV": -4.93, "lower_mark_eV": -6.0, "upper_mark_eV": -3.9}, "Cl 3p": {"electrons_per_atom": 5.3, "centre_eV": -4.58, "lower_mark_eV": -5.6, "upper_mark_eV": -3.9}}, "shares_within_0.3_eV_of_the_valence_band_top_percent": {"Np 5f": 92, "O 2p": 3, "Np 6d": 2, "Cl 3p": 2, "the rest": 1}, "shares_within_0.3_eV_of_the_conduction_band_bottom_percent": {"Np 5f": 59, "Np 6d": 30, "O 2p": 6, "Cl 3p": 1, "the rest": 4}, "shares_of_the_highest_filled_state_percent": {"Np 5f": 88, "Cl 3p": 5, "O 2p": 4, "Np 6d": 1, "the rest": 2}, "shares_of_the_lowest_empty_state_percent": {"Np 6d": 46, "Np 5f": 45, "O 2p": 6, "Cl 3p": 1, "the rest": 2}}, "ground_state": {"method": "r²SCAN+rVV10", "program": "our DFT code", "energy_above_hull_meV_per_atom": 100, "magnetic_order": "antiferromagnetic"}, "notes_on_the_results": {"notes": ["The remaining notes are on the crystal's structure and ground state.", "The crystal lies 100 meV per atom above another structure of this formula, one built by analogy with a form of PuOCl, in space group P4/nmm.", "In its magnetic order, a distortion strains the crystal by up to 0.6% and shifts atoms by up to 0.04 Å, which is averaged out in the structure that is given."]}, "run_times": {"this_property": ["Our DFT code, r²SCAN+rVV10 single point with density of states (12 atoms, 196 k-points, 1,800-point k-mesh for the density of states, spin-polarised): 4.1 min on 16 vCPUs (Intel Xeon)."]}}